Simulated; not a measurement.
{"formula": "Na2CeSnI8", "space_group": "P2/m", "property": "electric field gradients and quadrupole couplings", "method": {"name": "r²SCAN+rVV10", "program": "dft", "known_error": "In our tests on 74 crystals, none a known magnet or with a U, 83 quadrupole couplings lay typically 10% from the measured ones, but small ones can be far off, and in four salts with nearly degenerate d orbitals Fe's Mössbauer splittings were mostly 1.6 to 3 times too large."}, "notes": ["The gradients are for atoms at rest. Vzz is the tensor's principal value of largest size. A coupling is the size of eQVzz/h, for the isotope's tabulated quadrupole moment Q (Stone, IAEA, INDC(NDS)-0833, 2021). A site's number counts its element's sites in the structure's order.", "Spin–orbit coupling is left out, which can move the gradients at and beside Ce, Sn and I. In our tests it moved some heavy elements' by next to nothing, and Bi's in Bi₂Se₃ by over half.", "The gradients are those of the magnetic state, whose order, uneven filling of the orbitals or slight distortion can give a site a gradient or an asymmetry that the structure's symmetry forbids. Where it makes a site's atoms differ, the largest is given. An NQR line leaves out the hyperfine field of that order, which would split it.", "The remaining notes are on the crystal's structure and ground state.", "r²SCAN leaves the 4f electron of trivalent Ce at the Fermi level, which can make an insulator a metal. A partly filled 4f shell has several states in r²SCAN, and a calculation can end in one that is up to 0.1 eV per atom above the lowest.", "Without a U, r²SCAN+rVV10 can turn an insulating oxide or halide with moments into a metal.", "r²SCAN+rVV10 can give a metal moments that are too large, or that the real one lacks, and can choose the wrong order."], "caution": "Some of these results are doubtful; see the notes after them.", "structure": {"cell": {"a": 7.037, "b": 9.209, "c": 7.495, "beta": 92.83}, "sites": [["Na", "2i", 0, 0.2505, 0], ["Ce", "1g", 0.5, 0, 0.5], ["Sn", "1h", 0.5, 0.5, 0.5], ["I", "2m", 0.2496, 0, 0.1567], ["I", "2n", 0.2441, 0.5, 0.1667], ["I", "4o", 0.2585, 0.252, 0.6521]], "relaxed_in": "r²SCAN+rVV10", "starting_structure": "a calculated one from the Alexandria database"}, "values": {"sites": {"Na": {"Vzz_1e21_V_per_m2": 0.58, "asymmetry": 0.08, "isotope": "23Na", "quadrupole_coupling_size_MHz": 1.46, "highest_NQR_line_MHz": 0.73}, "Ce": {"Vzz_1e21_V_per_m2": null}, "Sn": {"Vzz_1e21_V_per_m2": -6.9, "asymmetry": 0.04}, "I1": {"Vzz_1e21_V_per_m2": 12.5, "asymmetry": 0.5, "Vzz_axis": "towards a neighbouring Ce", "isotope": "127I", "quadrupole_coupling_size_MHz": 208, "highest_NQR_line_MHz": 59.8}, "I2": {"Vzz_1e21_V_per_m2": 51.9, "asymmetry": 0.19, "Vzz_axis": "towards a neighbouring Sn", "isotope": "127I", "quadrupole_coupling_size_MHz": 863, "highest_NQR_line_MHz": 257}, "I3": {"Vzz_1e21_V_per_m2": 27.9, "asymmetry": 1.0, "isotope": "127I", "quadrupole_coupling_size_MHz": 463, "highest_NQR_line_MHz": 123}}}, "ground_state": {"method": "r²SCAN+rVV10", "program": "dft", "energy_above_hull_meV_per_atom": 73, "magnetic_order": "ferromagnetic", "kind_of_order_is_decided_in_this_method": false}, "notes_on_the_results": {"notes": ["In 10²¹ V/m², Vzz comes out as −5.68 (asymmetry 0.94) at Ce. That isn't given as a value, since the f shell may be partly filled, and this calculation can't be relied on for which of its orbitals are filled.", "By Löwdin's projections, I1's p orbital along the axis of Vzz holds 1.73 electrons, and the two across it 1.87 each on average; I2's p orbital along the axis of Vzz holds 1.56 electrons, and the two across it 1.93 each on average; I3's p orbital along the axis of Vzz holds 1.64 electrons, and the two across it 1.82 each on average. These counts move charge from anions to cations, so they compare only between sites with like neighbours, and to about 0.03 electron. In our tests such counts followed large changes of a gradient, but not always those of about 10%.", "At Na and Sn, a coarser mesh of k-points may change the gradient by up to a quarter, or by 0.04 × 10²¹ V/m² where it is small.", "Where the asymmetry is near 1, Vzz's sign and axis say little.", "The remaining notes are on the crystal's structure and ground state.", "The magnetic order is undecided, since the lowest states are too close to rank with confidence.", "The ground state's Fermi level lies about 0.3 eV below a gap of about 0.6 eV, with 1 hole between them for every 12 atoms."]}, "run_times": {"this_property": ["r²SCAN+rVV10 single point with electric field gradients, 2 runs (12 atoms, spin-polarised): 3.7 min (200 k-points) and 7.5 min (420 k-points) on 16 vCPUs (Intel Xeon).", "r²SCAN+rVV10 single point (12 atoms, 250 k-points, spin-polarised): 6.2 min on 16 vCPUs (Intel Xeon).", "Together these used 4.6 vCPU-hours."]}}